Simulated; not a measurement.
{"formula": "Cu2FeSnS4", "space_group": "P-42m", "property": "electric field gradients and quadrupole couplings", "method": {"name": "r²SCAN", "program": "dft", "known_error": "These runs use the DFT code's usual PAW data, as the ground state did."}, "notes": ["The gradients are for atoms at rest. Vzz is the tensor's principal value of largest size. A coupling is the size of eQVzz/h, for the isotope's tabulated quadrupole moment Q (Stone, IAEA, INDC(NDS)-0833, 2021).", "Spin–orbit coupling is left out, which can move the gradients at and beside Sn. In our tests it moved some heavy elements' by next to nothing, and Bi's in Bi₂Se₃ by over half.", "The gradients are those of the magnetic state, whose order, uneven filling of the orbitals or slight distortion can give a site a gradient or an asymmetry that the structure's symmetry forbids. Where it makes a site's atoms differ, the largest is given. An NQR line leaves out the hyperfine field of that order, which would split it.", "The remaining notes are on the crystal's structure and ground state.", "r²SCAN can give a metal moments that are too large, or that the real one lacks, and can choose the wrong order."], "caution": "Some of these results are doubtful; see the notes after them.", "values": {"sites": {"Cu": {"Vzz_1e21_V_per_m2": -0.68, "asymmetry": 0.17, "Vzz_axis": "along c", "isotope": "63Cu", "quadrupole_coupling_size_MHz": 3.62, "highest_NQR_line_MHz": 1.82}, "Fe": {"Vzz_1e21_V_per_m2": -12.9, "asymmetry": 0.0}, "Sn": {"Vzz_1e21_V_per_m2": 1.34, "asymmetry": 0.0}, "S": {"Vzz_1e21_V_per_m2": 10.6, "asymmetry": 0.0, "isotope": "33S", "quadrupole_coupling_size_MHz": 17.8, "highest_NQR_line_MHz": 8.9}}}, "structure": {"cell": {"a": 5.442, "c": 5.313}, "sites": [["Cu", "2e", 0.5, 0, 0], ["Fe", "1b", 0.5, 0.5, 0.5], ["Sn", "1c", 0, 0, 0.5], ["S", "4n", 0.2613, 0.2613, 0.2358]], "relaxed_in": "r²SCAN", "starting_structure": "a calculated one from the Materials Project"}, "ground_state": {"method": "r²SCAN", "program": "dft", "energy_above_hull_meV_per_atom": 19, "magnetic_order": "antiferromagnetic"}, "notes_on_the_results": {"notes": ["By Löwdin's projections in the DFT code, Cu's d orbitals hold 9.78 electrons, and dxy + dx²−y² − (dxz + dyz)/2 − dz² is −0.03, with z along the axis of Vzz. These counts move charge from anions to cations, so they compare only between sites with like neighbours, and to about 0.03 electron. A positive imbalance makes Vzz more positive, but uneven p orbitals, which aren't counted, often outweigh it.", "At Fe, Sn and S, a coarser mesh of k-points may change the gradient by up to a quarter, or by 0.04 × 10²¹ V/m² where it is small.", "The remaining notes are on the crystal's structure and ground state.", "The ground state's bands, in r²SCAN, touch or overlap only slightly, and that functional can close a real gap."]}, "run_times": {"this_property": ["r²SCAN single point with electric field gradients (16 atoms, 588 k-points, spin-polarised): 6.2 min on 4 vCPUs (Intel Xeon).", "r²SCAN single point with electric field gradients on a coarser k-mesh as a check (16 atoms, 300 k-points, spin-polarised): 4.7 min on 4 vCPUs (Intel Xeon).", "r²SCAN single point (16 atoms, 175 k-points, spin-polarised): 17 s on 16 vCPUs (AMD EPYC).", "Together these used 48 vCPU-minutes."]}}